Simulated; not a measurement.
{"material": "amorphous SiO₂/largely crystalline HfO₂ with an oxide layer of 50% Ba and 50% Yb", "family": "dipole layers between amorphous silica and largely crystalline hafnia", "design": {"dopant": "Ba", "codopant": "Yb", "share": 50}, "added_cations_1e14_per_cm2": {"Ba": 3.63, "Yb": 3.63}, "method": "Learned potentials made this structure. NEP89 quenched the two films, and PET-MAD relaxed them, and then, with every mass set to 25 u, melted the middle of the stack at 5000 K, held it at 3200 K for 4.5 ps, cooled it to 1400 K in 9 ps and then to 100 K, and relaxed it. r²SCAN in VASP at 420 eV (PAW, Γ point, dipole correction) then relaxed it for up to 12 steps, towards 0.12 eV/Å. Atoms tagged 0 stayed where the potentials put them, and those tagged 2 moved as one body. A threshold shift is the vacuum step of a blank, which is the same stack with a layer of HfO₂, less this stack's. The learned potential is poor for open 4f shells, so it melted Lu in place of Yb, and only the DFT relaxation tells the two apart. There Yb is trivalent, with its 4f electrons held in the core, so their levels are left out of the gap. Our DFT code has no PAW file of Eu, Gd or Yb with 4f in the core, so VASP calculated these cells. The undoped ones are our DFT code's.", "check_against_measurements": "This method missed its check: for six elements, differences between mean shifts were 0.32 V off, where 0.25 was allowed and predicting no change gives 0.44. That supports a large change's direction, and not its size. The other quantities are unchecked. No measured shift was compared for Ba. No measured shift was compared for Yb.", "limits": "There is no silicon channel, gate metal or fixed charge, and the layer was put at the interface by hand. The potentials have no explicit long-range electrostatics. PET-MAD's energies favour large dipoles more than r²SCAN's do, so it probably exaggerates differences between layers. The slab's free faces can set its gap. The melt's height is fixed by an assumed volume for each oxide, which the added thickness mostly repeats.", "note": "This is one small glass. Its step scatters from glass to glass by 0.6 to 1.2 V, depending on the layer, so only the mean of many is a prediction. A state's shares are of its weight inside VASP's PAW spheres, and another division would give other shares.", "zero_of_the_shifts": "The blank only adds HfO₂ to HfO₂, which should shift nothing, yet its vacuum step lies 0.26 ± 0.05 V from that of the stack with no layer, for an unknown cause. So the zero of these shifts is unsure by about that much, and those from the blank were mostly more negative than the measured ones.", "threshold_shift_of_all_cells_V": {"mean": -0.922, "standard_error": 0.08, "cells": 127, "mean_from_the_stack_with_no_layer": -0.654}, "r2SCAN": {"vacuum_step_hafnia_less_silica_eV": -0.148, "slab_gap_eV": 3.61, "highest_filled_state_shares": {"O": 0.88, "Si": 0.0, "Hf": 0.03, "Yb": 0.06, "Ba": 0.02}, "lowest_empty_state_shares": {"O": 0.55, "Si": 0.31, "Hf": 0.01, "Yb": 0.1, "Ba": 0.03}, "threshold_shift_V": -1.142, "largest_force_left_eV_per_angstrom": 0.511, "dopants": {"Ba": {"effective_coordination_number": 5.26, "oxygen_bond_angstrom": 2.711, "share_of_its_oxygens_on_Si": 0.41, "share_of_its_oxygens_on_Hf": 0.59}, "Yb": {"effective_coordination_number": 4.82, "oxygen_bond_angstrom": 2.177, "share_of_its_oxygens_on_Si": 0.29, "share_of_its_oxygens_on_Hf": 0.65}}, "Si_O_Si_bridges": 44, "oxygens_on_one_Si": 8, "O_O_bonds": 0}, "structure_from_the_learned_potentials": {"cell_angstrom": [10.5, 10.5, 30.0], "elements": "O Si O Si O O O Si Si Si Si O O O O O O O Si O O O O O O O O Si Si O O O Si Si Si Si O O O O O Si O Si Si O O Si O O O Si Si Si O O Si O O O O O O O O O O Si Si O O Si O O O Hf Hf O O O O Hf Hf O O Hf O O O Hf Hf O Hf O O O O O O Hf Hf Hf O Hf Hf O O O O O O O O O Hf Hf Hf O O O O Hf Hf O O O Hf O O Hf O Hf Hf O Hf O O O O Hf O O O O Yb Ba O O Yb O O O O Ba Yb O Yb O O Ba O Ba", "tags": "000111001000100001110011001000101100001100001110000111111100111110111110122111221122221221111121112222111211111111122221222222111121212122122222111111111111111111", "positions_angstrom": [[5.39, 8.342, 6.084], [2.246, 3.444, 6.168], [2.34, 6.485, 8.152], [1.216, 8.819, 11.896], [8.993, 4.881, 10.84], [8.042, 10.289, 10.778], [1.194, 2.421, 5.45], [0.856, 8.887, 6.667], [8.12, 3.702, 10.05], [4.861, 2.137, 6.783], [2.404, 6.354, 6.523], [0.125, 1.775, 7.776], [10.082, 8.842, 11.762], [1.341, 10.381, 6.229], [5.27, 7.155, 8.4], [6.27, 3.005, 6.795], [5.158, 4.375, 8.643], [2.996, 3.983, 10.046], [1.23, 1.274, 11.072], [7.438, 8.428, 12.465], [3.773, 2.955, 5.876], [7.704, 4.504, 8.678], [10.201, 1.012, 10.605], [3.448, 4.662, 12.548], [3.962, 6.274, 6.154], [1.108, 8.76, 8.264], [2.007, 8.101, 10.601], [6.443, 4.4, 7.647], [5.823, 9.786, 6.698], [7.312, 9.922, 6.109], [5.61, 6.442, 12.251], [1.628, 7.661, 5.928], [4.822, 5.326, 13.238], [5.968, 2.748, 12.15], [0.986, 2.712, 8.756], [5.941, 8.342, 9.255], [6.418, 5.698, 6.655], [5.719, 9.681, 8.327], [1.764, 10.427, 11.778], [8.76, 0.014, 13.418], [4.353, 1.982, 8.334], [0.433, 1.247, 6.272], [5.031, 0.62, 6.224], [8.786, 10.09, 6.662], [7.848, 7.583, 15.832], [5.265, 8.606, 10.765], [1.796, 8.313, 13.272], [1.553, 7.498, 9.166], [9.752, 8.802, 6.399], [9.444, 0.815, 5.81], [1.853, 4.984, 5.833], [2.365, 4.032, 11.544], [10.492, 5.214, 10.362], [6.442, 7.614, 11.489], [1.757, 3.884, 17.064], [1.722, 2.562, 11.995], [8.846, 0.691, 9.69], [4.899, 2.653, 10.887], [0.121, 3.906, 9.403], [8.699, 10.322, 8.277], [7.187, 7.511, 10.002], [7.263, 3.282, 11.35], [5.849, 4.017, 13.278], [0.23, 6.589, 9.579], [1.873, 1.676, 9.65], [2.088, 3.343, 7.767], [1.101, 5.068, 11.548], [8.636, 9.569, 12.151], [4.332, 3.212, 9.451], [8.355, 2.203, 9.409], [5.907, 1.447, 13.038], [5.295, 6.881, 6.798], [3.209, 2.389, 18.838], [7.736, 0.58, 24.546], [7.408, 9.33, 22.732], [4.514, 5.79, 20.427], [4.985, 9.437, 16.766], [0.858, 7.557, 20.911], [10.177, 0.585, 24.495], [4.879, 9.336, 22.536], [3.509, 0.526, 20.57], [1.952, 4.075, 19.06], [1.045, 4.08, 23.021], [2.485, 4.079, 24.547], [4.926, 7.584, 24.494], [8.882, 5.83, 24.121], [8.285, 5.45, 19.651], [7.736, 4.08, 24.55], [2.158, 2.33, 22.733], [9.877, 2.127, 20.449], [7.218, 7.322, 19.219], [8.876, 0.921, 16.924], [6.943, 4.096, 18.835], [6.059, 0.598, 20.834], [2.486, 0.579, 24.547], [9.667, 3.621, 15.366], [5.787, 2.378, 18.798], [0.845, 0.603, 20.881], [7.408, 2.331, 22.734], [3.63, 5.829, 24.122], [3.631, 9.328, 24.121], [6.295, 4.081, 23.022], [2.374, 7.602, 16.904], [10.02, 5.985, 20.422], [10.235, 9.34, 20.44], [2.158, 9.33, 22.733], [3.384, 4.048, 20.714], [6.04, 7.576, 20.928], [5.812, 5.856, 18.886], [0.686, 5.927, 18.825], [0.458, 4.098, 20.78], [5.975, 4.07, 20.834], [8.407, 2.746, 19.269], [3.735, 9.776, 18.401], [4.583, 2.316, 20.441], [1.045, 0.58, 23.022], [8.882, 2.33, 24.123], [10.177, 4.085, 24.491], [10.131, 2.337, 22.537], [8.92, 0.311, 20.055], [7.736, 7.58, 24.546], [1.046, 7.58, 23.019], [8.881, 9.33, 24.122], [2.486, 7.578, 24.545], [10.13, 9.339, 22.535], [10.129, 5.839, 22.536], [4.816, 9.438, 20.32], [0.625, 2.278, 18.941], [1.003, 9.292, 18.871], [2.127, 7.438, 18.81], [2.158, 5.828, 22.732], [2.134, 0.61, 18.916], [6.295, 7.58, 23.021], [3.595, 7.723, 20.243], [6.295, 0.579, 23.02], [3.202, 5.661, 18.828], [7.408, 5.829, 22.735], [10.177, 7.585, 24.492], [8.918, 7.849, 20.17], [3.631, 2.329, 24.123], [4.88, 2.336, 22.538], [4.926, 4.084, 24.494], [4.927, 0.582, 24.493], [4.879, 5.839, 22.537], [0.042, 2.384, 16.825], [4.293, 9.968, 12.941], [6.276, 9.158, 18.773], [3.847, 10.078, 15.38], [7.344, 0.823, 18.62], [6.5, 8.568, 15.624], [1.683, 0.953, 16.96], [7.926, 6.332, 14.847], [9.046, 8.665, 15.634], [4.344, 2.537, 16.491], [7.899, 10.427, 15.364], [6.131, 0.525, 16.702], [7.796, 4.33, 15.07], [4.368, 5.783, 14.664], [6.836, 3.94, 16.851], [1.118, 9.398, 15.648], [7.826, 7.112, 17.371], [1.811, 5.707, 15.257]]}, "structure_after_r2SCAN": {"cell_angstrom": [10.5, 10.5, 30.0], "elements": "O Si O Si O O O Si Si Si Si O O O O O O O Si O O O O O O O O Si Si O O O Si Si Si Si O O O O O Si O Si Si O O Si O O O Si Si Si O O Si O O O O O O O O O O Si Si O O Si O O O Hf Hf O O O O Hf Hf O O Hf O O O Hf Hf O Hf O O O O O O Hf Hf Hf O Hf Hf O O O O O O O O O Hf Hf Hf O O O O Hf Hf O O O Hf O O Hf O Hf Hf O Hf O O O O Hf O O O O Yb Ba O O Yb O O O O Ba Yb O Yb O O Ba O Ba", "tags": "000111001000100001110011001000101100001100001110000111111100111110111110122111221122221221111121112222111211111111122221222222111121212122122222111111111111111111", "positions_angstrom": [[5.39, 8.342, 6.084], [2.246, 3.444, 6.168], [2.34, 6.485, 8.152], [1.195, 8.825, 11.844], [8.99, 4.916, 10.821], [8.007, 10.314, 10.697], [1.194, 2.421, 5.45], [0.856, 8.887, 6.667], [8.136, 3.722, 10.041], [4.861, 2.137, 6.783], [2.404, 6.354, 6.523], [0.125, 1.775, 7.776], [10.07, 8.837, 11.632], [1.341, 10.381, 6.229], [5.27, 7.155, 8.4], [6.27, 3.005, 6.795], [5.158, 4.375, 8.643], [3.009, 3.952, 10.044], [1.215, 1.278, 11.056], [7.454, 8.53, 12.408], [3.773, 2.955, 5.876], [7.704, 4.504, 8.678], [10.196, 1.032, 10.558], [3.434, 4.67, 12.501], [3.962, 6.274, 6.154], [1.108, 8.76, 8.264], [2.026, 8.093, 10.589], [6.443, 4.4, 7.647], [5.823, 9.786, 6.698], [7.312, 9.922, 6.109], [5.632, 6.439, 12.18], [1.628, 7.661, 5.928], [4.788, 5.369, 13.165], [6.018, 2.74, 12.146], [0.986, 2.712, 8.756], [5.941, 8.342, 9.255], [6.418, 5.698, 6.655], [5.719, 9.681, 8.327], [1.74, 10.425, 11.744], [8.917, 0.203, 13.187], [4.353, 1.982, 8.334], [0.433, 1.247, 6.272], [5.031, 0.62, 6.224], [8.786, 10.09, 6.662], [7.38, 8.071, 15.391], [5.264, 8.602, 10.749], [1.723, 8.312, 13.233], [1.553, 7.498, 9.166], [9.752, 8.802, 6.399], [9.444, 0.815, 5.81], [1.853, 4.984, 5.833], [2.342, 4.037, 11.524], [10.485, 5.235, 10.34], [6.471, 7.648, 11.483], [1.526, 4.33, 16.696], [1.682, 2.577, 11.976], [8.841, 0.719, 9.657], [4.924, 2.6, 10.903], [0.121, 3.906, 9.403], [8.699, 10.322, 8.277], [7.203, 7.532, 9.986], [7.276, 3.32, 11.334], [5.794, 4.03, 13.22], [0.217, 6.601, 9.546], [1.88, 1.672, 9.64], [2.088, 3.343, 7.767], [1.104, 5.096, 11.509], [8.665, 9.632, 12.052], [4.352, 3.195, 9.468], [8.359, 2.232, 9.386], [6.143, 1.449, 13.07], [5.295, 6.881, 6.798], [2.9, 2.862, 18.453], [7.417, 1.066, 24.094], [7.089, 9.816, 22.281], [4.2, 6.282, 20.003], [4.684, 9.93, 16.441], [0.548, 8.04, 20.464], [9.858, 1.07, 24.044], [4.56, 9.822, 22.085], [3.201, 1.015, 20.174], [1.665, 4.55, 18.683], [0.726, 4.566, 22.57], [2.166, 4.564, 24.096], [4.607, 8.07, 24.043], [8.562, 6.316, 23.67], [7.979, 5.964, 19.214], [7.417, 4.566, 24.099], [1.839, 2.816, 22.282], [9.588, 2.601, 20.019], [6.889, 7.803, 18.81], [8.566, 1.523, 16.402], [6.652, 4.586, 18.47], [5.753, 1.09, 20.393], [2.167, 1.065, 24.096], [9.624, 4.234, 14.925], [5.475, 2.882, 18.378], [0.542, 1.08, 20.442], [7.089, 2.817, 22.283], [3.311, 6.315, 23.671], [3.312, 9.814, 23.67], [5.976, 4.567, 22.571], [2.086, 8.096, 16.531], [9.713, 6.474, 19.982], [9.929, 9.824, 19.994], [1.839, 9.816, 22.282], [3.086, 4.532, 20.289], [5.728, 8.064, 20.493], [5.492, 6.316, 18.485], [0.372, 6.4, 18.392], [0.158, 4.585, 20.35], [5.666, 4.552, 20.424], [8.083, 3.229, 18.932], [3.44, 10.3, 18.02], [4.284, 2.794, 20.018], [0.725, 1.066, 22.571], [8.563, 2.816, 23.672], [9.858, 4.571, 24.04], [9.812, 2.823, 22.086], [8.656, 0.792, 19.554], [7.417, 8.066, 24.096], [0.726, 8.066, 22.568], [8.562, 9.816, 23.67], [2.166, 8.064, 24.094], [9.81, 9.825, 22.084], [9.81, 6.324, 22.085], [4.506, 9.942, 19.903], [0.324, 2.773, 18.515], [0.704, 9.778, 18.438], [1.808, 7.911, 18.426], [1.839, 6.314, 22.282], [1.833, 1.1, 18.524], [5.976, 8.066, 22.57], [3.294, 8.223, 19.815], [5.976, 1.065, 22.57], [2.877, 6.155, 18.436], [7.089, 6.315, 22.284], [9.858, 8.071, 24.041], [8.638, 8.339, 19.654], [3.312, 2.815, 23.672], [4.561, 2.821, 22.088], [4.607, 4.57, 24.043], [4.607, 1.067, 24.042], [4.56, 6.324, 22.086], [-0.186, 2.881, 16.4], [4.277, 9.95, 12.904], [5.952, 9.647, 18.36], [3.527, 10.603, 15.088], [7.056, 1.355, 18.182], [6.019, 9.028, 15.058], [1.392, 1.419, 16.573], [7.567, 6.777, 14.466], [8.566, 9.172, 15.318], [4.058, 3.049, 16.108], [7.567, 11.012, 14.893], [5.862, 0.98, 16.324], [7.658, 4.749, 14.76], [4.336, 5.837, 14.582], [6.721, 4.353, 16.517], [0.702, 9.864, 15.355], [7.281, 7.608, 16.922], [1.619, 6.135, 14.942]]}, "run_times": ["melt and quench of 2 cells with the learned potential PET-MAD, 64 runs (162 atoms): 2,030 to 5,521 s each on 4 vCPUs (AMD EPYC, Intel Xeon).", "r²SCAN relaxation in VASP, 128 runs (162 atoms): 865 to 6,816 s each on 16 vCPUs (AMD EPYC, Intel Xeon).", "HSE06 single point in VASP, 4 runs (162 atoms): 1,138 to 2,024 s each on 16 vCPUs (AMD EPYC, Intel Xeon)."]}